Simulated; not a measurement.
{"formula": "TaNi4Zn3", "space_group": "P4/mmm", "property": "optical response and colour of a metal", "method": {"name": "r²SCAN", "program": "dft", "known_error": "In our tests on 21 metals, its reflectance near 633 nm missed the measured one by 4 percentage points in the median, but by 19 to 28 in copper, TiN and AuAl₂, and in an earlier test by 38 in VN."}, "notes": ["The spectrum is that of independent particles, without local fields or spin–orbit coupling. The free electrons' damping isn't calculated, but taken as 0.1 eV. The transitions between bands are smeared by 0.1 eV, and their lifetimes, which would smooth peaks and dips, are left out.", "A reflectance is a flat surface's at normal incidence, and the colour is that of its mirror reflection in daylight. They and ε are means over polarisations. The film is free-standing and has that mean ε, and the sunlight is AM1.5G. The sphere is far smaller than the wavelength, and a value for a range is a mean over photon energy.", "The lowest plasmon is taken as the first energy at which ε₁ rises through zero with an ε₂ under 2, or under 5 if that zero is sharp. The strongest peak of energy loss can lie far higher. Over 8 eV ε₁ often grazes zero, so the plasmon can be many eV wide, and another zero could have counted. Its energy hasn't been tested against measurement."], "structure": {"cell": {"a": 2.75, "c": 12.889}, "sites": [["Ta", "1a", 0, 0, 0], ["Ni", "2h", 0.5, 0.5, 0.142], ["Ni", "2h", 0.5, 0.5, 0.3813], ["Zn", "1b", 0, 0, 0.5], ["Zn", "2g", 0, 0, 0.2621]], "relaxed_in": "r²SCAN", "starting_structure": "a calculated one from the Alexandria database"}, "values": {"unscreened_plasma_energy_of_free_electrons_eV": 5.2, "polarisation_of_plasmon_and_onset": "none, as they are those of the mean ε", "lowest_plasmon_eV": 14.47, "interband_onset_eV": null, "reflectance_percent": {"450 nm": 47, "550 nm": 57, "633 nm": 61, "650 nm": 62}, "permittivity_at_633_nm": {"ε1": -7.2, "ε2": 17}, "interband_ε2": {"0.5 eV": 87, "0.75 eV": 46, "1 eV": 32, "1.25 eV": 27, "1.5 eV": 24, "2 eV": 16, "3 eV": 9.4, "5 eV": 9.5}, "plasmonic_quality_−ε1/ε2_at_633_nm": 0.42, "colour_CIELAB": {"L*": 80, "a*": -1, "b*": 9, "C*": 9}, "sunlight_absorbed_by_an_opaque_piece_percent": 36, "daylight_through_a_10_nm_film_percent": 29, "width_of_hyperbolic_range_eV": 0.0, "absorption_of_a_small_sphere_in_water_um2_per_um3": {"400 to 700 nm": 21, "700 to 1350 nm": 4.9}, "mean_interband_ε2_from_800_to_2500_nm": 39}, "ground_state": {"method": "r²SCAN", "program": "dft", "energy_above_hull_meV_per_atom": 38, "magnetic_order": "none"}, "notes_on_the_results": {"notes": ["The free electrons' plasma energy is 5.20 eV (5.2 across c and 5.3 along c). The mean ε₁ first rises through zero at 3.21 eV, but with an ε₂ of 8.7 that is too damped to count as a plasmon. The lowest zero that is sharp, or has little loss, is the plasmon at 14.47 eV.", "Up to 8 eV, the mean ε₂ of the transitions between bands has a local peak of 13 at 4.0 eV. It is already over 1 at 0.3 eV, the lowest energy that is looked at, so no onset is given. A clear window, in which it stays under 1 just above the plasmon, is looked for only where the plasmon lies under 5 eV.", "At 633 nm, depending on the polarisation, it reflects 60% across c and 63% along c, a contrast of 3 points.", "Between 0.5 and 5 eV, a small sphere of it in water absorbs with its most prominent peak at 3.24 eV, where its cross-section for each volume is 34 μm² per μm³ and ε is −0.93 + 8.4i for the polarisation that absorbs most. By 5 eV that cross-section has risen further, to 53. The sphere's plasmon needs ε₁ near −3.5 and a small ε₂.", "From 4.38 eV to 5.12 eV, ε₁ is negative for one polarisation and positive for another, and that is the widest of several such stretches. But to count as hyperbolic it has to be larger in size than ε₂ in both, and no such range is 0.05 eV wide. Within that stretch it comes nearest at 4.76 eV, where ε is −2.2 + 11i across c and 1.3 + 8.9i along c."]}, "run_times": {"this_property": ["r²SCAN single point with independent-particle optics (8 atoms, 676 k-points, 338-point k-mesh for the optics, 120 bands, k·p interpolation between the k-points): 99 s on 4 vCPUs (AMD EPYC)."]}}